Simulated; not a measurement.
{"formula": "Tl2O", "space_group": "R-3m", "property": "relaxed structure and ground state", "method": {"name": "PBEsol", "program": "VASP 6.6.1", "in_general": "The crystal is relaxed with density functional theory in VASP, a plane-wave PAW code, using PBEsol, a GGA functional, with spin. DFT starts from a learned potential's guess (PET-MAD or PET-OMat) where that lies near the starting structure, and from the starting structure too where the guess goes far. A few collinear magnetic orders are tried wherever a moment survives, and the relaxation keeps the starting symmetry unless such an order lowers it. All this is at 0 K, for perfectly ordered crystals, without zero-point energy, spin–orbit coupling, a Hubbard U or long-range dispersion forces. VASP gives the energies, forces and stresses, and our own optimiser moves the atoms and the cell, with the stress corrected for the finite cutoff.", "caveats": ["Spin–orbit coupling, which is left out, may narrow or close this gap. In our tests on 202 insulators with thallium, pooled over methods from PBE and r²SCAN to hybrids and G₀W₀, it took 0.15 eV off the gap in the median, and up to 1.0."]}, "structure": {"cell": {"a": 3.505, "c": 37.847}, "sites": [["Tl", "6c", 0, 0, 0.1228], ["Tl", "6c", 0, 0, 0.2901], ["O", "6c", 0, 0, 0.4164]], "relaxed_in": "PBEsol", "starting_structure": "a measured one from the Crystallography Open Database", "before_relaxation": {"space_group": "R-3m", "cell": {"a": 3.516, "c": 37.84}, "sites": [["Tl", "6c", 0, 0, 0.123], ["Tl", "6c", 0, 0, 0.29], ["O", "6c", 0, 0, 0.417]]}}, "values": {"volume_Å3_per_atom": 22.37, "density_g_per_cm3": 10.51, "formation_energy_eV_per_atom": -0.564, "band_gap_eV": 0.4, "least_direct_gap_eV": 0.48, "magnetic_order": "none"}, "measured": ["Measured at an unlisted temperature: a = 3.516 Å and c = 37.840 Å (Sabrowsky, Zeitschrift für anorganische und allgemeine Chemie 381, 266, 1971; COD 1528007). The relaxed volume is 0.6% smaller. In the measured cell, the relaxed fractional coordinates put every atom within 0.03 Å of its measured place."], "notes_on_the_results": {"notes": ["Relaxed Tl₂O: space group R-3m, 6 atoms in the primitive cell, 22.37 Å³ per atom, 10.51 g/cm³", "Neighbours: Tl1 has 3 O at 2.52 Å [TlO₃ trigonal pyramid]. Tl2 has 3 O at 2.52 Å [TlO₃ trigonal pyramid]. O has 6 Tl at 2.52 Å [OTl₆ octahedron]. The shortest Tl–Tl distance is 3.50 Å.", "The strongest bonds, judged by their lengths, form layers, and the shortest contact between those is Tl–Tl at 3.85 Å.", "Formation energy: −0.564 eV per atom, from hcp Tl (space group P6_3/mmc) and O₂ molecules.", "Magnetism: no moments survive from a start with parallel spins.", "Band gap (PBEsol): 0.40 eV, indirect, from a point near k = (0.06, 0.06, 0) to the zone-boundary point k = (0.5, 0, 0.5). The least direct gap is 0.48 eV, at Γ. Spin–orbit coupling, which is left out, may narrow or close this gap. In our tests on 202 insulators with thallium, pooled over methods from PBE and r²SCAN to hybrids and G₀W₀, it took 0.15 eV off the gap in the median, and up to 1.0. Here k is in the reciprocal axes of the conventional cell."]}, "run_times": {"this_calculation": ["VASP, PBEsol single point (6 atoms, 49 k-points, spin-polarised, light settings): 20 s on 16 vCPUs (AMD EPYC).", "The learned potential PET-OMat, finite-difference Hessian to precondition DFT's relaxation, 2 runs (6 atoms): 8 to 10 s each on 4 vCPUs (AMD EPYC).", "VASP, PBEsol relaxation, 2 runs (6 atoms): 50 s (169 k-points, 3 steps) and 2.1 min (100 k-points, 5 steps) on 16 vCPUs (AMD EPYC).", "VASP, PBEsol single point with band energies (6 atoms, 169 k-points, bands at 214 k-points): 93 s on 16 vCPUs (AMD EPYC).", "Together these used 78 vCPU-minutes."]}}